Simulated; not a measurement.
{"formula": "Sc2FeSn2", "space_group": "C2/m", "property": "magnetic ground state among collinear orders", "method": {"name": "r²SCAN", "program": "dft", "known_error": "On metals of V to Ni other than oxides and halides in our tests, it told rightly whether a magnet has a net moment or is an antiferromagnet in 82 of 96, made strong magnets' net moments 14% too large on average, and gave moments to 13 of 22 that have no magnetic order. Its competing phases and elements may have used any of our builds. Put on one zero, their energies agreed within 0.13 meV per atom in nine of ten, but about one magnetic run in fifty ended in another state."}, "notes": ["The moments are spins alone, and a site's is that within a sphere whose radius is about 0.4 of its atom's shortest bond.", "A label such as Sc1 counts that element's sites, in the structure's order.", "The values with spin–orbit coupling rest on a further run, with no atom moved and the spins started along c. All the others leave it out.", "r²SCAN puts the magnetic metals Cr, Fe and Co too low in energy beside many of their compounds, so one that has been made can seem unstable, most of all where that element is among its competing phases.", "Plain r²SCAN's moments in the antiferromagnetic metals that we tested were about right where the measured ones are large, but 1 to 2 μB too high where those are about 2 μB or less. Plain r²SCAN also gives moments, small or large, to many metals that have no magnetic order."], "caution": "Some of these results are doubtful; see the notes after them.", "structure": {"cell": {"a": 10.645, "b": 4.318, "c": 10.378, "beta": 116.73}, "sites": [["Sc", "4i", 0.0219, 0, 0.3414], ["Sc", "4i", 0.1759, 0, 0.1024], ["Fe", "4i", 0.2913, 0, 0.6426], ["Sn", "4i", 0.35, 0, 0.416], ["Sn", "4i", 0.4675, 0, 0.1225]], "relaxed_in": "r²SCAN", "starting_structure": "a calculated one from the Open Quantum Materials Database"}, "values": {"magnetic_order": "antiferromagnetic", "kind_of_order_is_decided_in_this_method": true, "net_moment_μB_per_formula_unit": 0.0, "site_moments_μB": {"Sc1": [0.29, -0.29], "Sc2": [0.15, -0.15], "Fe": [2.55, -2.55]}, "with_spin_orbit": {"sizes_of_spin_moments_μB": {"Sc": {"from": 0.15, "to": 0.29}, "Fe": 2.55}}, "without_it_on_the_same_k_points": {"sizes_of_spin_moments_μB": {"Sc": {"from": 0.15, "to": 0.29}, "Fe": 2.55}}, "list_of_orders": [{"order": "the ground state's order (spins opposed in none of the Fe–Fe pairs at 3.43 Å, none at 5.51 Å and all at 6.74 Å)", "energy_meV_per_magnetic_atom": -2.7}, {"order": "parallel spins", "energy_meV_per_magnetic_atom": 0}, {"order": "spins opposed in 1/4 of the Fe–Fe pairs at 3.43 Å, half at 5.51 Å and half at 6.74 Å", "energy_meV_per_magnetic_atom": 12.5}, {"order": "spins opposed in all of the Fe–Fe pairs at 3.43 Å, all at 5.51 Å and none at 6.74 Å", "energy_meV_per_magnetic_atom": 16.8}]}, "ground_state": {"method": "r²SCAN", "program": "dft", "energy_above_hull_meV_per_atom": 137}, "notes_on_the_results": {"notes": ["By their coarse meshes of k-points, the list's energies can be several meV off.", "Spins are parallel out to 6.35 Å, and opposed in all of the Fe–Fe pairs at 6.72 Å and in none at 7.02 Å. The spins form (001) layers 2.6 to 6.6 Å apart, two up and two down.", "This is the lowest state found from 14 collinear starts. The list's distances and energies, per Fe, are from rougher runs with fewer k-points, on the structure relaxed from parallel spins. With the two compared states relaxed and with the full k-points, this state lies 4.6 meV per Fe below parallel spins. The list leaves out further states, from +18.4 up."]}}